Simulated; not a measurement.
{"formula": "NaGe3P3", "space_group": "Pmc2_1", "property": "the gap and the moments in HISS, a hybrid with two range separations", "method": {"name": "a middle-range hybrid, starting from the crystal as relaxed in r²SCAN", "program": "dft", "run_in": "HISS", "in_general": "HISS has exact exchange only at middle range (Lucero et al., 2012). Spin–orbit coupling and zero-point motion are left out. Allowing for those, in our tests it usually beat HSE06 in main-group semiconductors above 1.5 eV (tetrahedral ones mostly within 0.3), copper and silver halides, and wide-gap ionic crystals, though there it stays too narrow. Narrower gaps were too wide, and transition-metal oxides' by up to 3 eV. The DFT code gives the levels and the moments, and our own scripts find the band edges among them.", "caveats": ["The authors of HISS fitted its three parameters partly to the band gaps of a small set of solids, and this crystal may have been among them."]}, "notes": ["The DFT code calculated the crystal as relaxed in r²SCAN, with no atom moved, in HISS, which has exact exchange only at middle range, on PBE: at most 36%, where two electrons are 0.8 Å apart, and none where they meet or are far apart."], "structure": {"cell": {"a": 3.63, "b": 8.412, "c": 10.444}, "sites": [["Na", "2a", 0, 0.1345, 0], ["Ge", "2a", 0, 0.2053, 0.2854], ["Ge", "2a", 0, 0.502, 0.8508], ["Ge", "2b", 0.5, 0.317, 0.5853], ["P", "2a", 0, 0.2725, 0.7209], ["P", "2b", 0.5, 0.129, 0.4226], ["P", "2b", 0.5, 0.434, 0.9875]], "relaxed_in": "r²SCAN", "starting_structure": "a measured one from the Crystallography Open Database"}, "values": {"band_gap_by_HISS_in_eV": 2.04, "excess_of_the_least_direct_gap_over_the_band_gap_by_HISS_in_eV": 0.28}, "notes_on_the_results": {"notes": ["Band gap (HISS): 2.04 eV, indirect, from a point near k = (0, 0, 0.44) to the zone-boundary point k = (0.5, 0, 0). The least direct gap is 2.32 eV, at a point near k = (0, 0, 0.44). r²SCAN's own gap is 1.39 eV, from the zone-boundary point k = (0, 0.5, 0) to the zone-boundary point k = (0.5, 0, 0), and its least direct gap is 1.70 eV. Here k is in the reciprocal axes of the conventional cell."]}, "run_times": {"this_calculation": ["HISS single point with band energies (14 atoms, 48 k-points, bands at 2 k-points): 3.4 min on 16 vCPUs (AMD EPYC)."]}}